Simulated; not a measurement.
{"material": "phosphorene on BiOBr", "family": "stacked monolayers of unlike semiconductors", "design": {"first": "BiOBr", "second": "phosphorene"}, "what": "The band offsets of one monolayer on another. The barrier for an electron is the second sheet's conduction edge less the first's, and for a hole the first's valence edge less the second's. Where a sheet's two faces are of different elements, the one named last faces the other sheet. A polar sheet's free structure may be given either way up. No sheet's stability was tested. Structures are Cartesian, in Å.", "method": "Each free sheet is relaxed in r²SCAN+rVV10 within its structure type, after a rough relaxation in PBEsol. Its band edges against the vacuum are HSE06's, with r²SCAN's shift by spin–orbit coupling. A slightly strained common cell, relaxed in r²SCAN+rVV10, adds the dipole that joining makes. It stands for a twisted or incommensurate stack, on which the spacing and binding depend. The sheets' mixing of states and screening of each other are left out, as are excitons, and an alloy is one ordered cell. All is in VASP, without spin polarisation.", "check_against_measurements": {"summary": "No barrier for electrons was scored against a measurement in this family. Five between dichalcogenides of Mo, W or Pt were missed by 0.07 eV on average (Baranowski 2017, Li 2021, Catanzaro 2023, Zhao 2024, Zhang 2025). The one that was found for another sheet, from MoS₂ into BN, is converted from two measurements for holes that disagree (Xing 2020, Huberich 2026), and the calculation is 1.3 eV under their mean. The barrier for holes failed its check, mostly through doubtful measurements that it missed by up to 2.8 eV, as from WSe₂ into SnS₂ (Zribi 2019). It was 0.4 to 0.5 eV too small into BN from three dichalcogenides (Ulstrup 2019, Sushko 2020, Magorrian 2022), and 0.4 too large from MoSe₂ into PbI₂ (Xiao 2020). From WS₂ into GaS it is 0.97 eV, against 0.58 for stoichiometric GaS and 0.92 for a sulphur-poor film (Lu 2021). The least change below is a guess from those misses. No binding energy was checked.", "properties": {"barrier for electrons": {"bar": "unchecked", "least_change_taken_as_resolved": "0.6 eV"}}, "failed": {"barrier for holes": "an error in a change of 1.12 eV, against a bar of 0.35 and 1.07 for predicting no change, mostly through three doubtful measurements among nine"}}, "first": {"name": "BiOBr", "formula": "BiOBr", "structure_type": "square, like PbFCl", "edges_against_the_facing_vacuum_eV": {"r2SCAN": {"valence": -7.564, "conduction": -4.671}, "HSE06": {"valence": -7.965, "conduction": -4.554}, "HSE06_with_spin_orbit_shift": {"valence": -7.905, "conduction": -4.822}}, "edges_in_this_cell's_zone": ["0.43 Å⁻¹ from Γ", "Γ"], "gap_eV": 3.083, "least_direct_gap_eV": 3.576, "vacuum_rise_from_far_to_facing_side_eV": 0.0, "before_relaxing": {"symbols": ["Br", "Bi", "O", "O", "Bi", "Br"], "cell": [[3.876, 0.0, 0.0], [0.0, 3.876, 0.0], [0.0, 0.0, 19.5568]], "positions": [[0.0, 1.938, 7.0], [1.938, 0.0, 8.57], [0.0, 0.0, 9.7784], [1.938, 1.938, 9.7784], [0.0, 1.938, 10.9868], [1.938, 0.0, 12.5568]]}, "relaxed": {"symbols": ["Br", "Bi", "O", "O", "Bi", "Br"], "cell": [[3.898325, 0.0, 0.0], [0.0, 3.898325, 0.0], [0.0, 0.0, 19.696938]], "positions": [[0.0, 1.949162, 7.0], [1.949162, 0.0, 8.593389], [0.0, 0.0, 9.848469], [1.949162, 1.949162, 9.848469], [0.0, 1.949162, 11.103549], [1.949162, 0.0, 12.696938]]}}, "second": {"name": "phosphorene", "formula": "P", "structure_type": "puckered, like black phosphorus", "edges_against_the_facing_vacuum_eV": {"r2SCAN": {"valence": -5.189, "conduction": -4.121}, "HSE06": {"valence": -5.442, "conduction": -3.887}, "HSE06_with_spin_orbit_shift": {"valence": -5.441, "conduction": -3.887}}, "edges_in_this_cell's_zone": ["0.09 Å⁻¹ from Γ", "Γ"], "gap_eV": 1.554, "least_direct_gap_eV": 1.555, "vacuum_rise_from_far_to_facing_side_eV": 0.0, "before_relaxing": {"symbols": ["P", "P", "P", "P"], "cell": [[3.2956, 0.0, 0.0], [0.0, 4.5368, 0.0], [0.0, 0.0, 16.0972]], "positions": [[0.0, 0.362944, 9.0972], [1.6478, 1.905456, 9.0972], [1.6478, 2.631344, 7.0], [0.0, -0.362944, 7.0]]}, "relaxed": {"symbols": ["P", "P", "P", "P"], "cell": [[3.280529, 0.0, 0.0], [0.0, 4.582374, 0.0], [0.0, 0.0, 16.082284]], "positions": [[0.0, 0.414175, 9.082284], [1.640265, 1.877012, 9.082284], [1.640265, 2.705361, 7.0], [0.0, 4.168199, 7.0]]}}, "alignment": "type II, with electrons in BiOBr and holes in phosphorene, 0.55 eV apart", "barriers_from_first_into_second_eV": {"electron": 1.004, "hole": -2.533}, "stack": {"principal_strains": [[0.0136, -0.0182], [0.0193, -0.013]], "spacing_A": 3.526, "rigid_binding_meV_per_A2": 13.61, "rise_of_second_sheet_by_the_dipole_eV": 0.069, "before_relaxing": {"symbols": ["Br", "Bi", "O", "O", "Bi", "Br", "Br", "Bi", "O", "O", "Bi", "Br", "Br", "Bi", "O", "O", "Bi", "Br", "Br", "Bi", "O", "O", "Bi", "Br", "Br", "Bi", "O", "O", "Bi", "Br", "Br", "Bi", "O", "O", "Bi", "Br", "P", "P", "P", "P", "P", "P", "P", "P", "P", "P", "P", "P", "P", "P", "P", "P", "P", "P", "P", "P", "P", "P", "P", "P"], "cell": [[7.900424, 0.0, 0.0], [0.066527, 11.484853, 0.0], [0.0, 0.0, 25.163222]], "positions": [[2.019457, 7.656568, 7.0], [0.033263, 5.742427, 8.593389], [0.044351, 7.656568, 9.848469], [2.008369, 5.742427, 9.848469], [2.019457, 7.656568, 11.103549], [0.033263, 5.742427, 12.696938], [5.969668, 7.656568, 7.0], [3.983475, 5.742427, 8.593389], [3.994563, 7.656568, 9.848469], [5.958581, 5.742427, 9.848469], [5.969668, 7.656568, 11.103549], [3.983475, 5.742427, 12.696938], [1.997281, 3.828284, 7.0], [0.011088, 1.914143, 8.593389], [0.022176, 3.828284, 9.848469], [1.986193, 1.914143, 9.848469], [1.997281, 3.828284, 11.103549], [0.011088, 1.914143, 12.696938], [5.947493, 3.828284, 7.0], [3.9613, 1.914143, 8.593389], [3.972387, 3.828284, 9.848469], [5.936405, 1.914143, 9.848469], [5.947493, 3.828284, 11.103549], [3.9613, 1.914143, 12.696938], [1.975105, 0.0, 7.0], [0.055439, 9.570711, 8.593389], [0.0, 0.0, 9.848469], [2.030544, 9.570711, 9.848469], [1.975105, 0.0, 11.103549], [0.055439, 9.570711, 12.696938], [5.925317, 0.0, 7.0], [4.005651, 9.570711, 8.593389], [3.950212, 0.0, 9.848469], [5.980756, 9.570711, 9.848469], [5.925317, 0.0, 11.103549], [4.005651, 9.570711, 12.696938], [5.868409, 9.394693, 16.080938], [5.379735, 7.215514, 16.080938], [5.851776, 6.523481, 18.163222], [8.007666, 6.258443, 18.163222], [3.223846, 7.480551, 16.080938], [2.735173, 5.301372, 16.080938], [3.207214, 4.609339, 18.163222], [5.363104, 4.344301, 18.163222], [5.835145, 3.652267, 16.080938], [5.346472, 1.473088, 16.080938], [5.818513, 0.781055, 18.163222], [7.974403, 0.516017, 18.163222], [0.579284, 5.566409, 16.080938], [7.991034, 3.38723, 16.080938], [0.562651, 2.695197, 18.163222], [2.718542, 2.430159, 18.163222], [3.190583, 1.738125, 16.080938], [2.768436, 11.043798, 16.080938], [3.240477, 10.351765, 18.163222], [5.396367, 10.086728, 18.163222], [0.612547, 11.308835, 16.080938], [8.024298, 9.129656, 16.080938], [0.595915, 8.437623, 18.163222], [2.751805, 8.172585, 18.163222]]}, "relaxed": {"symbols": ["Br", "Bi", "O", "O", "Bi", "Br", "Br", "Bi", "O", "O", "Bi", "Br", "Br", "Bi", "O", "O", "Bi", "Br", "Br", "Bi", "O", "O", "Bi", "Br", "Br", "Bi", "O", "O", "Bi", "Br", "Br", "Bi", "O", "O", "Bi", "Br", "P", "P", "P", "P", "P", "P", "P", "P", "P", "P", "P", "P", "P", "P", "P", "P", "P", "P", "P", "P", "P", "P", "P", "P"], "cell": [[7.900424, 0.0, 0.0], [0.066527, 11.484853, 0.0], [0.0, 0.0, 25.324732]], "positions": [[2.018843, 7.656823, 7.000292], [7.932642, 5.743991, 8.597206], [7.944614, 7.657605, 9.874361], [2.008222, 5.74256, 9.837981], [2.021401, 7.657091, 11.114782], [7.929543, 5.741133, 12.700228], [5.968884, 7.656809, 7.000088], [3.98305, 5.741514, 8.596154], [3.993353, 7.656829, 9.874737], [5.957227, 5.742618, 9.83617], [5.966201, 7.65642, 11.115362], [3.987018, 5.744891, 12.707676], [1.996524, 3.828613, 7.000245], [0.009962, 1.914015, 8.596534], [0.021736, 3.828416, 9.874402], [1.985474, 1.91446, 9.837999], [1.995116, 3.828475, 11.114395], [0.00816, 1.911114, 12.711026], [5.946775, 3.828608, 7.000056], [3.960843, 1.914628, 8.596896], [3.971211, 3.828923, 9.87478], [5.936045, 1.914525, 9.837183], [5.947731, 3.828681, 11.115425], [3.96405, 1.915618, 12.701729], [1.974602, 0.000304, 7.000145], [7.954694, 9.570304, 8.596782], [-4.2e-05, 0.000491, 9.873916], [2.029899, 9.570852, 9.837789], [1.974182, -4e-06, 11.113953], [7.952587, 9.576102, 12.700375], [5.924377, 0.000362, 7.0], [4.005531, 9.572085, 8.596446], [3.948894, 0.000661, 9.874319], [5.979654, 9.570752, 9.836971], [5.925269, 0.000583, 11.11703], [4.005198, 9.568487, 12.711304], [5.861608, 9.381934, 16.230391], [5.393552, 7.23113, 16.222207], [5.84197, 6.508098, 18.305295], [0.119071, 6.273681, 18.324732], [3.211719, 7.463425, 16.223955], [2.742625, 5.309831, 16.235026], [3.198667, 4.59433, 18.312596], [5.37498, 4.35868, 18.304046], [5.827844, 3.637067, 16.222085], [5.357499, 1.4844, 16.226151], [5.808449, 0.76758, 18.307522], [0.08574, 0.530182, 18.309091], [0.567651, 5.55723, 16.250072], [0.106934, 3.405221, 16.231939], [0.553177, 2.679256, 18.311019], [2.731253, 2.443467, 18.317847], [3.175206, 1.726838, 16.238969], [2.779459, 11.059597, 16.228473], [3.231566, 10.334415, 18.307097], [5.408597, 10.101453, 18.309709], [0.60091, 11.292004, 16.229964], [0.138959, 9.135823, 16.242605], [0.586388, 8.42464, 18.320926], [2.764139, 8.185404, 18.306788]]}}, "run_times": ["r²SCAN+rVV10 relaxation of a free sheet in VASP, on 8×8 k-points (6 atoms): 520 s on 16 vCPUs (AMD EPYC).", "r²SCAN and HSE06 bands of a free sheet in VASP, on 12×12 k-points (6 atoms): 623 s on 16 vCPUs (Intel Xeon).", "r²SCAN bands of a free sheet with spin–orbit coupling in VASP, on 24×24 k-points (6 atoms): 733 s on 16 vCPUs (AMD EPYC).", "r²SCAN+rVV10 relaxation of a free sheet in VASP, on 10×7 k-points (4 atoms): 327 s on 16 vCPUs (Intel Xeon).", "r²SCAN and HSE06 bands of a free sheet in VASP, on 14×10 k-points (4 atoms): 232 s on 16 vCPUs (AMD EPYC).", "r²SCAN bands of a free sheet with spin–orbit coupling in VASP, on 42×30 k-points (4 atoms): 852 s on 16 vCPUs (AMD EPYC).", "r²SCAN+rVV10 search for the stack's spacing in VASP, on 3×2 k-points (60 atoms): 3,191 s on 16 vCPUs (AMD EPYC).", "r²SCAN+rVV10 relaxation of the stack in VASP, on 3×2 k-points (60 atoms): 1,692 s on 16 vCPUs (AMD EPYC).", "r²SCAN+rVV10 energy and dipole of the stack in VASP, on 3×2 k-points (60 atoms): 838 s on 16 vCPUs (Intel Xeon).", "r²SCAN+rVV10 energy and dipole of the stack's lower sheet in VASP, on 3×2 k-points (36 atoms): 426 s on 16 vCPUs (AMD EPYC).", "r²SCAN+rVV10 energy and dipole of the stack's upper sheet in VASP, on 3×2 k-points (24 atoms): 176 s on 16 vCPUs (Intel Xeon)."]}